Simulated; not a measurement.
{"formula": "LiCuMn2O6", "space_group": "Cm", "property": "effective masses", "method": {"name": "r²SCAN+U without spin–orbit coupling or phonons, as the bare bands' conductivity masses, averaged over each edge's carriers at 300 K", "program": "The DFT code and BoltzTraP2 26.3.1"}, "notes": ["A carrier's mass is the harmonic mean over directions.", "The distance to the next band is the least at one k-point, among the states within 0.1 eV of the edge.", "The masses are averaged over magnetic domains.", "The moments are held in their order, which a real crystal may have lost at 300 K. Another order, even of nearly the same energy, can halve or double a heavy mass.", "Values are capped at 50 mₑ. A heavier mass is only rough, and the interpolation's noise can make it far too light.", "These masses can depend strongly on the U, and with the same U two codes differed by a quarter in one of our tests. Real carriers in such a crystal may hop as small polarons, which are left out.", "The remaining notes are on the crystal's structure and ground state.", "r²SCAN binds monovalent Cu in oxides too weakly against divalent Cu and the metal, by about 0.1 eV for each Cu atom in our test against measurement. So it makes Cu₂O unstable against CuO and Cu, though the real one is stable.", "In our tests on oxides, the gap in r²SCAN with a U missed measured ones by 0.5 eV on average, and was about as often too wide as too narrow.", "r²SCAN+U can choose the wrong magnetic order, or give one to a crystal that really has none."], "caution": "Some of these results are doubtful; see the notes after them.", "structure": {"cell": {"a": 16.015, "b": 2.777, "c": 5.671, "beta": 106.39}, "sites": [["Li", "2a", 0, 0, 0], ["Cu", "2a", 0.2945, 0, 0.4506], ["Mn", "2a", 0.6183, 0, 0.4094], ["Mn", "2a", 0.9744, 0, 0.513], ["O", "2a", 0.0971, 0, 0.6185], ["O", "2a", 0.1221, 0, 0.2005], ["O", "2a", 0.4651, 0, 0.7246], ["O", "2a", 0.4906, 0, 0.2932], ["O", "2a", 0.7396, 0, 0.5587], ["O", "2a", 0.8516, 0, 0.3514]], "relaxed_in": "r²SCAN+U (U = 1.7 eV on Mn)", "starting_structure": "a calculated one from the Alexandria database"}, "values": {"electron_mass_mₑ": 1.8, "electron_masses_by_direction_mₑ": {"along b": 1.2, "along a": 1.3, "normal to the ab plane": "over 50"}, "electron_density_of_states_mass_mₑ": 4.9, "effective_density_of_conduction_states_at_300_K_per_cm3": 2.7e+20, "distance_to_the_next_conduction_band_of_its_spin_eV": 0.02, "hole_mass_mₑ": 5.2, "hole_masses_by_direction_mₑ": {"along b": 3.3, "at 3° from c": 4.2, "at 3° from the normal to the bc plane": 25}, "hole_density_of_states_mass_mₑ": 8.1, "effective_density_of_valence_states_at_300_K_per_cm3": 5.8e+20, "distance_to_the_next_valence_band_of_its_spin_eV": 0.1}, "ground_state": {"method": "r²SCAN+U", "program": "dft", "energy_above_hull_meV_per_atom": 82, "magnetic_order": "antiferromagnetic"}, "notes_on_the_results": {"notes": ["Electrons: 1.19 mₑ along b, 1.28 along a and 68 normal to the ab plane, with a harmonic mean of 1.84. Their density-of-states mass, with all bands and valleys, is 4.91 mₑ. At the edge's own wavevector, the next band of its spin lies 0.28 eV higher. Among the states within 0.1 eV of the edge, that vertical distance falls to about 0.02 eV.", "The gap of these bands, 1.01 eV, is well under HSE06's, 2.07, but HSE06 can overstate the gaps of such compounds, so either may be the nearer.", "The magnetic cell is twice as large as the crystal's primitive cell. That folds the bands, so the next band can be the same one, brought from another wavevector."], "on_the_method": {"known_error": "We have no test on magnets or on bands as narrow as its holes', whose masses depend strongly on the functional and the U, and whose real carriers often hop as small polarons."}}, "run_times": {"this_property": ["r²SCAN+U single point with band energies, 6 runs (20 atoms, 192 k-points, spin-polarised): from 19 s (bands at 2 k-points) to 2.5 min (bands at 320 k-points) on 16 vCPUs (AMD EPYC), summing to 7.3 min.", "BoltzTraP2, band interpolation and Boltzmann transport (20 atoms, 14 bands, 667 irreducible k-points): 14 s on 4 vCPUs (Intel Xeon).", "Together these used 2.0 vCPU-hours."]}}